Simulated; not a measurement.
{"formula": "C10H12N8O4", "space_group": "C2/c", "property": "spin–orbit splittings at the band edges", "method": {"name": "r²SCAN with spin–orbit coupling", "program": "dft", "known_error": "In our tests on 11 semiconductors with no atom heavier than tellurium, r²SCAN's split-off energies were typically 5% under the measured ones (in Carrier and Wei, arXiv:cond-mat/0403409), while its gaps are usually too narrow, and its spin splittings have had only one test against measurement (Sakano et al., arXiv:1205.3005)."}, "notes": ["The bands, and so the gap, were made self-consistent with spin–orbit coupling, with no atom moved.", "The crystal has an inversion, which with time reversal keeps every level twofold, so no band's spins are split.", "Coordinates of k are in the reciprocal axes of the conventional cell.", "The remaining notes are on the crystal's structure and ground state.", "In a crystal of molecules, the gap in r²SCAN+rVV10 was typically 35 to 45% narrower than by G₀W₀ in our tests."], "structure": {"cell": {"a": 19.401, "b": 3.531, "c": 20.272, "beta": 113.25}, "sites": [["C", "8f", 0.1115, 0.01, 0.3948], ["C", "8f", 0.1134, 0.4101, 0.6802], ["C", "8f", 0.18, 0.1188, 0.9466], ["C", "8f", 0.1943, 0.0565, 0.0202], ["C", "8f", 0.2316, 0.3005, 0.9229], ["H", "8f", 0.0227, 0.369, 0.1002], ["H", "8f", 0.0412, 0.3538, 0.2178], ["H", "8f", 0.089, 0.4114, 0.5733], ["H", "8f", 0.1247, 0.4591, 0.7834], ["H", "8f", 0.1954, 0.1375, 0.6584], ["H", "8f", 0.207, 0.1497, 0.7482], ["O", "8f", 0.151, 0.1123, 0.5413], ["O", "8f", 0.2206, 0.3522, 0.859], ["N", "8f", 0.0549, 0.1167, 0.3522], ["N", "8f", 0.0702, 0.481, 0.6117], ["N", "8f", 0.0906, 0.492, 0.2314], ["N", "8f", 0.1802, 0.2452, 0.6974]], "relaxed_in": "r²SCAN+rVV10", "starting_structure": "a measured one from the Crystallography Open Database"}, "values": {"r²SCAN_gap_without_the_coupling_eV": 2.16, "r²SCAN_gap_with_the_coupling_eV": 2.16, "valence_top_at": "near k = (0.96, 0.12, −0.79)", "conduction_bottom_at": "Γ", "valence_spin_splitting_meV": 0, "valence_spin_splitting_coefficient_α_eV_Å": 0, "conduction_spin_splitting_meV": 0, "conduction_spin_splitting_coefficient_α_eV_Å": 0}, "ground_state": {"method": "r²SCAN+rVV10", "program": "dft", "energy_above_hull_meV_per_atom": 148, "magnetic_order": "none"}, "notes_on_the_results": {"notes": ["Without the coupling, neither edge is a threefold level that lies clear of the other bands, so no split-off energy is given."]}, "run_times": {"this_property": ["r²SCAN single point, 2 runs (68 atoms): 10 s (40 k-points) and 16 s (90 k-points) on 16 vCPUs (AMD EPYC).", "r²SCAN single point with band energies, 2 runs (68 atoms, 40 k-points): 30 s (bands at 18 k-points) and 44 s (bands at 49 k-points) on 16 vCPUs (Intel Xeon).", "r²SCAN+SOC single point with band energies (68 atoms, 40 k-points, with a search for the band edges over many further k-points): 99 s on 16 vCPUs (Intel Xeon).", "Together these used 53 vCPU-minutes."]}}